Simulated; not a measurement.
{"formula": "AcPdScTe3", "space_group": "P2_1/m", "property": "plasma frequency and Fermi velocity", "method": {"name": "r²SCAN+rVV10", "program": "The DFT code and BoltzTraP2 26.3.1", "known_error": "In our tests on 28 metals, its plasma frequencies missed the measured ones by 13% in the median and were mostly too high, most of all in the magnets Fe and FeSn, at 1.7 and 2.6 times the measured."}, "notes": ["BoltzTraP2 interpolated the bands from 440 irreducible k-points. The sums over the Fermi surface are at 300 K, without spin–orbit coupling. The plasma frequency is Drude's, unscreened. All electrons are taken to have one mean free path λ, which isn't calculated. Correlations that make electrons heavier are left out."], "caution": "Some of these results are doubtful; see the notes after them.", "values": {"plasma_frequency_eV": 0.56, "rms_fermi_velocity_1e5_m_per_s": 2.77, "resistivity_times_mean_free_path_1e-16_ohm_m2": 452, "lowest_plasma_frequency_eV": 0.32, "highest_plasma_frequency_eV": 0.73, "resistivity_times_mean_free_path_along_best_axis_1e-16_ohm_m2": 279, "resistivity_times_mean_free_path_along_worst_axis_1e-16_ohm_m2": null}, "structure": {"cell": {"a": 7.977, "b": 4.286, "c": 10.24, "beta": 104.73}, "sites": [["Pd", "2e", 0.0785, 0.25, 0.0978], ["Sc", "2e", 0.6925, 0.25, 0.6712], ["Ac", "2e", 0.228, 0.25, 0.7993], ["Te", "2e", 0.0745, 0.25, 0.3606], ["Te", "2e", 0.5723, 0.25, 0.3668], ["Te", "2e", 0.7182, 0.25, 0.9503]], "relaxed_in": "r²SCAN+rVV10", "starting_structure": "a calculated one from the Alexandria database"}, "ground_state": {"method": "r²SCAN+rVV10", "program": "dft", "energy_above_hull_meV_per_atom": 18, "magnetic_order": "none"}, "notes_on_the_results": {"notes": ["The plasma frequency is 0.73 eV along b, 0.55 at 3° from the normal to the bc plane and 0.32 at 3° from c, with a root mean square of 0.56. On their own k-mesh, these sums have 0.044 states per eV and atom at the Fermi level.", "The resistivity times λ is 279 × 10⁻¹⁶ Ω m² along b, 471 at 3° from the normal to the bc plane and 1100 at 3° from c, with a harmonic mean of 452. A product of over 999 isn't given as a value, since it is only rough, and the k-mesh's noise can make it far too low.", "In this method it has few carriers, whose number rests on a slight overlap of the bands, so these figures are only rough.", "The remaining notes are on the crystal's structure and ground state.", "The ground state's bands, in r²SCAN+rVV10, touch or overlap only slightly, and that functional can close a real gap."]}, "run_times": {"this_property": ["r²SCAN+rVV10 single point with band energies, 5 runs (12 atoms, 140 k-points): from 27 s (bands at 64 k-points) to 1.8 min (bands at 440 k-points) on 16 vCPUs (Intel Xeon), summing to 5.8 min.", "BoltzTraP2, band interpolation and Boltzmann transport, 3 runs (12 atoms, 4 bands): from 1 s (64 irreducible k-points) to 2 s (440 irreducible k-points) on 4 vCPUs (AMD EPYC), summing to 5 s.", "Together these used 92 vCPU-minutes."]}}